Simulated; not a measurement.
{"formula": "Ir11Zn6B5", "space_group": "Pmm2", "property": "plasma frequency and Fermi velocity", "method": {"name": "r²SCAN", "program": "The DFT code and BoltzTraP2 26.3.1", "known_error": "In our tests on 28 metals, its plasma frequencies missed the measured ones by 13% in the median and were mostly too high, most of all in the magnets Fe and FeSn, at 1.7 and 2.6 times the measured."}, "notes": ["BoltzTraP2 interpolated the bands from 2376 irreducible k-points. The sums over the Fermi surface are at 300 K, without spin–orbit coupling. The plasma frequency is Drude's, unscreened. All electrons are taken to have one mean free path λ, which isn't calculated. Correlations that make electrons heavier are left out."], "structure": {"cell": {"a": 2.871, "b": 11.275, "c": 8.436}, "sites": [["Ir", "1a", 0, 0, 0], ["Ir", "2g", 0, 0.1204, 0.2742], ["Ir", "2g", 0, 0.1207, 0.7038], ["Ir", "2g", 0, 0.319, 0.5016], ["Ir", "2g", 0, 0.35, 0.8337], ["Ir", "2g", 0, 0.3594, 0.1783], ["Zn", "1c", 0.5, 0, 0.4842], ["Zn", "1d", 0.5, 0.5, 0.0006], ["Zn", "1d", 0.5, 0.5, 0.3601], ["Zn", "1d", 0.5, 0.5, 0.6578], ["Zn", "2h", 0.5, 0.2007, 0.0149], ["B", "1c", 0.5, 0, 0.8198], ["B", "2h", 0.5, 0.2562, 0.3157], ["B", "2h", 0.5, 0.2662, 0.6843]], "relaxed_in": "r²SCAN", "starting_structure": "a calculated one from the Materials Project"}, "values": {"plasma_frequency_eV": 4.3, "rms_fermi_velocity_1e5_m_per_s": 5.92, "resistivity_times_mean_free_path_1e-16_ohm_m2": 16.9, "lowest_plasma_frequency_eV": 2.87, "highest_plasma_frequency_eV": 6.22, "resistivity_times_mean_free_path_along_best_axis_1e-16_ohm_m2": 8.76, "resistivity_times_mean_free_path_along_worst_axis_1e-16_ohm_m2": 32.2}, "ground_state": {"method": "r²SCAN", "program": "dft", "energy_above_hull_meV_per_atom": 0, "magnetic_order": "none"}, "notes_on_the_results": {"notes": ["The plasma frequency is 6.22 eV along a, 2.93 along b and 2.87 along c, with a root mean square of 4.30. On their own k-mesh, these sums have 0.25 states per eV and atom at the Fermi level.", "The resistivity times λ is 8.76 × 10⁻¹⁶ Ω m² along a, 30.7 along b and 32.2 along c, with a harmonic mean of 16.9."]}, "run_times": {"this_property": ["r²SCAN single point with band energies, 12 runs (22 atoms, 168 k-points): from 45 s (bands at 60 k-points) to 3.3 min (bands at 792 k-points) on 16 vCPUs, summing to 21 min.", "BoltzTraP2, band interpolation and Boltzmann transport, 5 runs (22 atoms, 13 bands): from 5 s (60 irreducible k-points) to 35 s (2,376 irreducible k-points) on 4 vCPUs, summing to 60 s.", "Together these used 5.6 vCPU-hours."]}}